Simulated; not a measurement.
{"formula": "Ba3BP3O12", "space_group": "Ibca", "property": "band gap under pressure", "method": {"name": "r²SCAN, from cells of slightly less and more volume with the shape and atoms relaxed, at 0 K", "program": "dft", "known_error": "In our tests of r²SCAN on nine mostly stiff crystals without moments, the gap's dE/d ln V was on average 1.0 eV from the measured one and its dE/dP 7 meV per GPa, though a soft crystal's error per GPa can be many times that."}, "notes": ["The remaining notes are on the crystal's structure and ground state.", "The gap in r²SCAN is typically 20 to 30% too narrow, by our tests."], "values": {"gap_slope_with_pressure_meV_per_GPa": 63.1, "gap_slope_with_log_volume_eV": -4.14, "least_direct_gap_slope_with_log_volume_eV": -4.11, "hydrostatic_bulk_modulus_GPa": 65.6}, "structure": {"cell": {"a": 7.094, "b": 14.318, "c": 22.33}, "sites": [["Ba", "8d", 0.25, 0.0676, 0], ["Ba", "16f", 0.1496, 0.1133, 0.3238], ["B", "8e", 0, 0.25, 0.0833], ["P", "8d", 0.25, 0.3226, 0], ["P", "16f", 0.1624, 0.1231, 0.1597], ["O", "16f", -0.0014, 0.1645, 0.1177], ["O", "16f", 0.0516, 0.0752, 0.2095], ["O", "16f", 0.0982, 0.1175, 0.4719], ["O", "16f", 0.1714, 0.2502, 0.5463], ["O", "16f", 0.2078, 0.2002, 0.8185], ["O", "16f", 0.2284, 0.0516, 0.878]], "relaxed_in": "r²SCAN", "starting_structure": "a measured one from the Crystallography Open Database"}, "ground_state": {"method": "r²SCAN", "program": "dft", "energy_above_hull_meV_per_atom": 3, "band_gap_eV": 5.8, "magnetic_order": "none"}, "notes_on_the_results": {"notes": ["With 2% less and more volume (steps of 0.02 in ln V), and the shape and atoms relaxed, the pressure changes by +1.37 and −1.25 GPa, which is a bulk modulus of 65.6 GPa. Each 1% of volume changes a by 0.37%, b by 0.26% and c by 0.38%.", "The r²SCAN gap changes by +82 meV when squeezed and by −84 meV when stretched, so dE/d ln V is −4.14 eV and dE/dP is 63.1 meV per GPa.", "The least direct gap changes by +82 meV when squeezed and by −83 meV when stretched, so its dE/d ln V is −4.11 eV and its dE/dP is 62.7 meV per GPa."]}, "run_times": {"this_property": ["r²SCAN relaxation in a fixed cell, 6 runs (76 atoms, 40 k-points): from 54 s (4 steps) to 91 s (6 steps) on 16 vCPUs (AMD EPYC), summing to 7.0 min.", "r²SCAN single point with band energies, 3 runs (76 atoms, 12 k-points, bands at 23 k-points): 34 to 41 s each on 16 vCPUs (AMD EPYC), summing to 1.9 min.", "Together these used 2.4 vCPU-hours."]}}